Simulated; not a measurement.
{"formula": "ZrPdPtZn", "space_group": "F-43m", "property": "optical response and colour of a metal", "method": {"name": "r²SCAN", "program": "dft", "known_error": "In our tests on 21 metals, its reflectance near 633 nm missed the measured one by 4 percentage points in the median, but by 19 to 28 in copper, TiN and AuAl₂, and in an earlier test by 38 in VN."}, "notes": ["The spectrum is that of independent particles, without local fields or spin–orbit coupling. The free electrons' damping isn't calculated, but taken as 0.1 eV. The transitions between bands are smeared by 0.1 eV, and their lifetimes, which would smooth peaks and dips, are left out.", "A reflectance is a flat surface's at normal incidence, and the colour is that of its mirror reflection in daylight. They and ε are means over polarisations. The film is free-standing and has that mean ε, and the sunlight is AM1.5G. The sphere is far smaller than the wavelength, and a value for a range is a mean over photon energy. The dip is the lowest clear local minimum from 390 to 750 nm, and its place is only rough.", "The lowest plasmon is taken as the first energy at which ε₁ rises through zero with an ε₂ under 2, or under 5 if that zero is sharp. The strongest peak of energy loss can lie far higher. Over 8 eV ε₁ often grazes zero, so the plasmon can be many eV wide, and another zero could have counted. Its energy hasn't been tested against measurement."], "values": {"unscreened_plasma_energy_of_free_electrons_eV": 5.08, "lowest_plasmon_eV": 13.1, "interband_onset_eV": null, "reflectance_percent": {"450 nm": 38, "550 nm": 34, "633 nm": 46, "650 nm": 48}, "permittivity_at_633_nm": {"ε1": -2.2, "ε2": 8.7}, "dip_in_reflectance": {"wavelength_nm": 540, "reflectance_percent": 34}, "interband_ε2": {"0.5 eV": 94, "0.75 eV": 104, "1 eV": 32, "1.25 eV": 11, "1.5 eV": 6.4, "2 eV": 7.9, "3 eV": 11, "5 eV": 13}, "plasmonic_quality_−ε1/ε2_at_633_nm": 0.25, "colour_CIELAB": {"L*": 67, "a*": 8, "b*": -2, "C*": 8}, "sunlight_absorbed_by_an_opaque_piece_percent": 39, "daylight_through_a_10_nm_film_percent": 46, "absorption_of_a_small_sphere_in_water_um2_per_um3": {"400 to 700 nm": 19, "700 to 1350 nm": 7.1}, "mean_interband_ε2_from_800_to_2500_nm": 49}, "structure": {"cell": {"a": 6.401}, "sites": [["Zr", "4a", 0, 0, 0], ["Pd", "4c", 0.25, 0.25, 0.25], ["Pt", "4d", 0.75, 0.75, 0.75], ["Zn", "4b", 0.5, 0.5, 0.5]], "relaxed_in": "r²SCAN", "starting_structure": "a calculated one from the Alexandria database"}, "ground_state": {"method": "r²SCAN", "program": "dft", "energy_above_hull_meV_per_atom": 83, "magnetic_order": "none"}, "notes_on_the_results": {"notes": ["The mean ε₁ first rises through zero at 2.09 eV, but with an ε₂ of 7.7 that is too damped to count as a plasmon. The lowest zero that is sharp, or has little loss, is the plasmon at 13.10 eV.", "Up to 8 eV, the mean ε₂ of the transitions between bands has local peaks of 118 at 0.6 eV, 16 at 3.8 eV and 13 at 5.0 eV. It is already over 1 at 0.3 eV, the lowest energy that is looked at, so no onset is given. A clear window, in which it stays under 1 just above the plasmon, is looked for only where the plasmon lies under 5 eV.", "Between 0.5 and 5 eV, a small sphere of it in water absorbs with its most prominent peak at 2.04 eV, where its cross-section for each volume is 25 μm² per μm³ and ε is −0.99 + 7.9i. By 5 eV that cross-section has risen further, to 38. The sphere's plasmon needs ε₁ near −3.5 and a small ε₂."]}, "run_times": {"this_property": ["r²SCAN single point with independent-particle optics (4 atoms, 1,024 k-points, 67 bands, k·p interpolation between the k-points): 41 s on 4 vCPUs (Intel Xeon)."]}}